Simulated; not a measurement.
{"formula": "Rb3SmBi2Te6", "space_group": "C2/m", "property": "effective masses", "method": {"name": "r²SCAN+rVV10 without spin–orbit coupling or phonons, as the bare bands' conductivity masses, averaged over each edge's carriers at 300 K", "program": "Our DFT code and BoltzTraP2 26.3.1", "known_error": "Without spin–orbit coupling, masses in compounds of Tl, Pb, Bi, Po or At can be far off, and in our tests on two lead chalcogenides were about four times the measured ones or more."}, "notes": ["A carrier's mass is the harmonic mean over directions.", "The distance to the next band is the least at one k-point, among the states within 0.1 eV of the edge.", "Spin–orbit coupling on its heavy atoms can change the masses markedly.", "Real 4f levels, which are left out, can lie within the gap, and then take the place of a band edge.", "Coordinates of k are in the reciprocal axes of the conventional cell.", "The remaining notes are on the crystal's structure and ground state.", "Sm is calculated as trivalent, with its 4f electrons held in the core, so their moment and levels are left out. Its PAW file is pslibrary's, regenerated with an added f projector that was set by agreement with VASP.", "Sm's empty 4f level may really lie below the conduction band, and narrow the gap.", "Without spin–orbit coupling, the gap in r²SCAN+rVV10 of a compound of Pb, Bi or Po can be far wider than the real one, as it is in PbTe and Bi₂Te₃."], "structure": {"cell": {"a": 7.919, "b": 13.715, "c": 8.851, "beta": 107.35}, "sites": [["Rb", "2a", 0, 0, 0], ["Rb", "4g", 0, 0.3329, 0], ["Sm", "2d", 0, 0.5, 0.5], ["Bi", "4h", 0, 0.1666, 0.5], ["Te", "4i", 0.2348, 0, 0.7051], ["Te", "8j", 0.2351, 0.3332, 0.7049]], "relaxed_in": "r²SCAN+rVV10", "starting_structure": "a calculated one from the Alexandria database"}, "values": {"electron_mass_mₑ": 0.5, "electron_masses_by_direction_mₑ": {"along a": 0.34, "along b": 0.35, "normal to the ab plane": 5.7}, "electron_density_of_states_mass_mₑ": 0.82, "effective_density_of_conduction_states_at_300_K_per_cm3": 1.9e+19, "conduction_bottom_at": "zone-boundary point k = (0, 0, 0.5)", "distance_to_the_next_conduction_band_eV": 0.36, "hole_mass_mₑ": 1.2, "hole_masses_by_direction_mₑ": {"along a": 0.81, "along b": 0.82, "normal to the ab plane": 16}, "hole_density_of_states_mass_mₑ": 6.1, "effective_density_of_valence_states_at_300_K_per_cm3": 3.8e+20, "valence_top_at": "zone-boundary point k = (0, 1, 0.5)", "distance_to_the_next_valence_band_eV": 0.03}, "ground_state": {"method": "r²SCAN+rVV10", "program": "our DFT code", "energy_above_hull_meV_per_atom": 5, "magnetic_order_without_4f_moments": "none"}, "run_times": {"this_property": ["Our DFT code, r²SCAN+rVV10 single point with band energies, 6 runs (12 atoms, 3×3×3 k-mesh): from 12 s (bands at 38 k-points) to 51 s (bands at 320 k-points) on 16 vCPUs, summing to 2.8 min.", "BoltzTraP2, band interpolation and Boltzmann transport (12 atoms, 9 bands, 791 irreducible k-points): 19 s on 4 vCPUs (Intel Xeon).", "Together these used 46 vCPU-minutes."]}}